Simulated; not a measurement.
{"formula": "NaBS2", "space_group": "R-3c", "property": "effective masses", "method": {"name": "r²SCAN without spin–orbit coupling or phonons, as the bare bands' conductivity masses, averaged over each edge's carriers at 300 K", "program": "The DFT code and BoltzTraP2 26.3.1", "known_error": "In our tests against HSE06 with spin–orbit coupling, r²SCAN's mean masses were 8% off for the electrons of 12 semiconductors and 13% off for the holes of nine, which were mostly too light."}, "notes": ["A carrier's mass is the harmonic mean over directions.", "The distance to the next band is the least at one k-point, among the states within 0.1 eV of the edge.", "Coordinates of k are in the reciprocal axes of the conventional cell.", "The remaining notes are on the crystal's structure and ground state.", "The gap in r²SCAN is typically 20 to 30% too narrow, by our tests."], "values": {"electron_mass_mₑ": 2.5, "electron_masses_by_direction_mₑ": {"in the ab plane": 2.1, "along c": 3.9}, "electron_density_of_states_mass_mₑ": 7.9, "effective_density_of_conduction_states_at_300_K_per_cm3": 5.6e+20, "conduction_bottom_at": "near k = (0.29, 0, 0.16)", "distance_to_the_next_conduction_band_eV": 0.0, "hole_mass_mₑ": 0.85, "hole_masses_by_direction_mₑ": {"in the ab plane": 0.62, "along c": 3.1}, "hole_density_of_states_mass_mₑ": 1.1, "effective_density_of_valence_states_at_300_K_per_cm3": 2.8e+19, "valence_top_at": "Γ", "distance_to_the_next_valence_band_eV": 0.04}, "structure": {"cell": {"a": 15.09, "c": 7.475}, "sites": [["Na", "18e", 0.4624, 0, 0.25], ["B", "18e", 0.1182, 0, 0.25], ["S", "18e", 0.2354, 0, 0.25], ["S", "18e", 0.8764, 0, 0.25]], "relaxed_in": "r²SCAN", "starting_structure": "a measured one from the Crystallography Open Database"}, "ground_state": {"method": "r²SCAN", "program": "dft", "energy_above_hull_meV_per_atom": 3, "magnetic_order": "none"}, "notes_on_the_results": {"notes": ["The conduction band comes within 0.02 eV of its bottom at Γ too."]}, "run_times": {"this_property": ["r²SCAN single point with band energies, 6 runs (24 atoms, 3×3×3 k-mesh): from 9 s (bands at 23 k-points) to 26 s (bands at 320 k-points) on 16 vCPUs (AMD EPYC), summing to 1.8 min.", "r²SCAN single point with band energies (24 atoms, 3×3×3 k-mesh, bands at 1 k-point): 8 s on 4 vCPUs (AMD EPYC).", "BoltzTraP2, band interpolation and Boltzmann transport (24 atoms, 6 bands, 455 irreducible k-points): 11 s on 4 vCPUs (AMD EPYC).", "Together these used 30 vCPU-minutes."]}}